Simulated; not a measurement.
{"film": "amorphous In–Ga–Zn oxide (In:Ga:Zn = 1:4:1)", "defect": "an oxygen vacancy", "method": "Plane-wave PAW DFT in VASP 6.6.1, with the potentials In_d, Ga_d_GW, Zn, O and H, at 450 eV, in a periodic amorphous cell of about 72 metal atoms, made self-consistent at the one k-point (¼, ¼, ¼). Each run begins with a rough one in PBEsol, which in a charged cell gives a BRMIX warning, as it starts from neutral atoms. Every run is a single point at a structure that r²SCAN relaxed in our DFT code, in a cell that a learned potential had quenched. A defect's structure is a minimum from a search about one site. It needn't be the lowest there, nor its charge the stable one. The cell has one defect for about 100 O, and a uniform background cancels any charge. Its O are matched to the perfect film's by the least movement, which also names any vacant site, and a distance from the defect is from the nearest of that site and its H. r²SCAN and LAK are meta-GGAs, and HSE06 is a screened hybrid. A hyperfine coupling, as ESR or ENDOR sees it, is between the cell's one unpaired electron and a nucleus, with the atoms at rest, scalar relativity and no spin–orbit coupling. It has an isotropic (Fermi contact) part and a dipolar one, and its principal values include both. The core's polarisation is included for O, and left out for the metals. The nuclear g-factors are 5.586 for ¹H, −0.758 for ¹⁷O, 1.231 for ¹¹⁵In, 1.344 for ⁶⁹Ga and 0.350 for ⁶⁷Zn, from PySCF's table. An atom's spin is that within its own sphere, so the atoms' spins add up to less than one, and H's small sphere holds only about 37% of a neutral H atom's. The spread is the share of the atoms over which the spin lies, by the participation ratio of their spins' sizes. The pattern's standard deviation is that in field of all the ESR lines together, resolved splittings included, from the couplings of all the cell's In, Ga and H, taken as those isotopes, over all directions, at a g of 2 and in a much greater field. It isn't one line's width, and where one nucleus gives most of it, ESR may see separate lines. In, Ga and Zn count as bonded to O within 2.65, 2.35 and 2.5 Å, and to H within 2.45, 2.2 and 2.25, and H to O within 1.3.", "film's_making": "The film is modelled by 8 cubic, periodic and stoichiometric cells of 174 atoms, with no surface and no hydrogen of their own. A learned potential cooled each from a melt, at 10 K/ps from 1,900 to 700 K, at no pressure. r²SCAN relaxed the cells to zero pressure, though a cube keeps a shear stress of about 1 GPa, and aged them: it put a vacancy (neutral, and +2) or a proton at each O, or a hydride beside each metal atom, relaxed, undid that and relaxed again, and kept any form that was over 0.04 eV lower with no O–O or metal–metal bond. A wider search can still find lower ones. A sputtered or ALD film isn't made so, and its structure may differ.", "known_errors": "Such a form is almost never the stable one, and many sites have none. Of about 2,100, 99% lay over the mean of the two neighbouring charges in HSE06, and a neutral H atom by 1.7 to 3.2 eV. In eight small radicals in r²SCAN, each element's largest principal values were on average within 3% of those of PySCF with all electrons. In another, whose spin lies in a p orbital of O, r²SCAN's isotropic part there was 50% too large, and HSE06's 4%. At a Zn with spin in its d shell, the core's term that is left out can exceed the isotropic coupling. In six defects' cells in r²SCAN, four k-points moved the largest isotropic coupling by at most 3%, though in three the gap closed, so a larger cell, which wasn't tried, might not hold the electron so. LAK's and HSE06's values are at r²SCAN's structure, and would differ at their own. No second code has repeated a film.", "lab_check": "Against the largest principal values at ten nuclei, of interstitial Zn in ZnSe, H in CaF₂, muonium in MgO and the radicals ZnH, GaO and InO, HSE06's median miss was 5%, with eight within 30%, which passes our bars of 15% and three quarters. r²SCAN's was 5%, and LAK's 6%. But the only Ga and In among them, in GaO and InO, were 46 and 68% too small in HSE06, 30 and 44% in r²SCAN, and 10 and 12% in LAK. We found no measured coupling of a vacancy, or in a film.", "series": "Hyperfine couplings: oxygen vacancies in amorphous In–Ga–Zn oxide (In:Ga:Zn = 1:4:1)", "cell": {"name": "cell 2, site 131", "atoms_with_no_defect": "In12 Ga48 Zn12 O102", "side_Å": 12.82, "film's_density_g/cm³": 5.53}, "charge": "+1", "metals_about_the_vacant_site_in_the_perfect_film": "InGa", "atoms_within_4_Å_of_the_defect_or_described_below,_by_their_numbers_in_this_cell,_xyz_in_Å": "the vacant site: 0.00 0.00 0.00; Ga 29: -0.87 1.53 0.65; In 0: -1.06 -1.55 0.27; O 77: 0.30 -2.24 -1.20; O 107: 1.01 0.66 -2.28; Ga 17: 1.40 -1.09 -2.08; O 73: 0.09 2.76 -0.29; O 141: -0.16 1.49 2.36; O 85: -2.00 -0.43 -2.13; Zn 69: 1.62 2.19 -1.28; O 171: -2.10 -0.78 2.10; O 140: -0.01 -2.92 1.69; O 120: -2.66 1.89 0.92; O 93: 3.12 -1.05 -1.40; Ga 32: -1.34 0.44 3.34; O 81: -2.73 -2.51 -0.38; O 76: 3.27 1.80 -0.35; Ga 21: -2.23 1.34 -2.71; O 157: 3.06 -2.35 0.98; Ga 15: 0.06 4.54 0.31; Ga 36: 0.69 3.08 3.14", "electrons": "one more than O²⁻, OH⁻, H⁻ and H₂ need", "spin's_spread": {"r²SCAN": 0.045, "LAK": 0.047, "HSE06": 0.041}, "atom_with_the_most_spin_in_its_sphere": {"r²SCAN": "Ga 29", "LAK": "Ga 29", "HSE06": "Ga 29"}, "nuclei,_which_are_any_H_and_the_atoms_with_the_most_spin_or_contact_density": [{"nucleus": "⁶⁹Ga of atom 29", "neighbours": "O at 1.82, 1.84 and 1.86 Å; nearest metal Ga at 2.94 Å", "from_the_defect_Å": 1.88, "in_the_perfect_film": "O at 1.80, 1.83, 1.87 and 1.88 Å; nearest metal Ga at 2.96 Å", "moved_from_there_Å": 0.14, "spin_in_s,_p_and_d": {"r²SCAN": "0.068 0.093 0.010", "LAK": "0.068 0.090 0.009", "HSE06": "0.068 0.094 0.011"}, "isotropic_coupling_MHz": {"r²SCAN": 1297, "LAK": 1305, "HSE06": 1267}, "principal_values_MHz": {"r²SCAN": [1234, 1236, 1419], "LAK": [1239, 1241, 1435], "HSE06": [1204, 1206, 1392]}}, {"nucleus": "¹¹⁵In of atom 0", "neighbours": "O at 2.03, 2.12, 2.24 and 2.25 Å; nearest metal Ga at 3.11 Å", "from_the_defect_Å": 1.9, "in_the_perfect_film": "O at 2.03, 2.03, 2.12, 2.20 and 2.27 Å; nearest metal Zn at 3.23 Å", "moved_from_there_Å": 0.18, "spin_in_s,_p_and_d": {"r²SCAN": "0.057 0.054 0.009", "LAK": "0.058 0.059 0.008", "HSE06": "0.066 0.056 0.010"}, "isotropic_coupling_MHz": {"r²SCAN": 1690, "LAK": 1572, "HSE06": 1822}, "principal_values_MHz": {"r²SCAN": [1629, 1632, 1808], "LAK": [1510, 1511, 1697], "HSE06": [1758, 1759, 1950]}}, {"nucleus": "¹⁷O of atom 171", "neighbours_(and_how_many_O_each_metal_has)": "Ga at 1.90 Å (4 O), Ga at 1.91 Å (4 O), In at 2.25 Å (4 O), Zn at 2.48 Å (5 O)", "from_the_defect_Å": 3.08, "in_the_perfect_film": "Ga at 1.89 Å (4 O), Ga at 1.89 Å (4 O), In at 2.27 Å (5 O), Zn at 2.43 Å (5 O)", "moved_from_there_Å": 0.06, "spin_in_s,_p_and_d": {"r²SCAN": "0.007 0.068 0.000", "LAK": "0.007 0.068 0.000", "HSE06": "0.008 0.066 0.000"}, "isotropic_coupling_MHz": {"r²SCAN": -63.7, "LAK": -65.8, "HSE06": -66.9}, "principal_values_MHz": {"r²SCAN": [-50.1, -50.5, -90.4], "LAK": [-53.1, -53.4, -90.9], "HSE06": [-53.4, -53.8, -93.4]}}, {"nucleus": "¹⁷O of atom 85", "neighbours_(and_how_many_O_each_metal_has)": "Ga at 1.88 Å (4 O), Ga at 2.00 Å (5 O), Ga at 2.14 Å (6 O)", "from_the_defect_Å": 2.95, "in_the_perfect_film": "Ga at 1.87 Å (4 O), Ga at 1.96 Å (5 O), Ga at 2.03 Å (6 O)", "moved_from_there_Å": 0.16, "spin_in_s,_p_and_d": {"r²SCAN": "0.003 0.044 0.000", "LAK": "0.004 0.045 0.000", "HSE06": "0.003 0.037 0.000"}, "isotropic_coupling_MHz": {"r²SCAN": -28.8, "LAK": -31.4, "HSE06": -27.5}, "principal_values_MHz": {"r²SCAN": [-20.3, -20.4, -45.7], "LAK": [-23.0, -23.2, -47.9], "HSE06": [-19.9, -20.1, -42.3]}}, {"nucleus": "⁶⁹Ga of atom 15", "neighbours": "O at 1.84, 1.85, 1.88 and 1.89 Å; nearest metal Ga at 3.14 Å", "from_the_defect_Å": 4.55, "in_the_perfect_film": "O at 1.85, 1.85, 1.85 and 1.89 Å; nearest metal Ga at 3.12 Å", "moved_from_there_Å": 0.07, "spin_in_s,_p_and_d": {"r²SCAN": "0.002 0.002 0.001", "LAK": "0.002 0.002 0.001", "HSE06": "0.002 0.002 0.001"}, "isotropic_coupling_MHz": {"r²SCAN": 45.4, "LAK": 41.9, "HSE06": 38.9}, "principal_values_MHz": {"r²SCAN": [43.3, 43.5, 49.5], "LAK": [39.5, 39.8, 46.4], "HSE06": [36.9, 37.1, 42.7]}}, {"nucleus": "⁶⁹Ga of atom 36", "neighbours": "O at 1.87, 1.95, 1.97, 1.97, 2.11 and 2.29 Å; nearest metal Ga at 2.89 Å", "from_the_defect_Å": 4.45, "in_the_perfect_film": "O at 1.87, 1.91, 1.95, 1.97, 2.16 and 2.28 Å; nearest metal Ga at 2.91 Å", "moved_from_there_Å": 0.06, "spin_in_s,_p_and_d": {"r²SCAN": "0.002 0.002 0.001", "LAK": "0.002 0.002 0.001", "HSE06": "0.002 0.002 0.001"}, "isotropic_coupling_MHz": {"r²SCAN": 42.5, "LAK": 40.4, "HSE06": 38.2}, "principal_values_MHz": {"r²SCAN": [40.5, 40.6, 46.4], "LAK": [38.2, 38.3, 44.6], "HSE06": [36.3, 36.5, 41.9]}}], "ESR_pattern's_standard_deviation_mT": {"whole": {"r²SCAN": 181.2, "LAK": 169.9, "HSE06": 194.0}, "without_the_nucleus_that_adds_most": {"r²SCAN": 52.0, "LAK": 52.3, "HSE06": 50.8}}, "run_times": ["r²SCAN single point with spin, and hyperfine couplings, in VASP (173 atoms): 3,105 s on 16 vCPUs (AMD EPYC).", "LAK single point with spin, and hyperfine couplings, in VASP (173 atoms): 2,334 s on 16 vCPUs (Intel Xeon).", "HSE06 single point with spin, and hyperfine couplings, in VASP (173 atoms): 5,032 s on 32 vCPUs (AMD EPYC)."]}